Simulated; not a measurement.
{"formula": "La2Au5Al5", "space_group": "Pmmm", "property": "electric field gradients and quadrupole couplings", "method": {"name": "r²SCAN", "program": "dft", "known_error": "These runs use's own PAW data, which differ from the ground state's."}, "notes": ["The gradients are for atoms at rest. Vzz is the tensor's principal value of largest size. A coupling is the size of eQVzz/h, for the isotope's tabulated quadrupole moment Q (Stone, IAEA, INDC(NDS)-0833, 2021). A site's number counts its element's sites in the structure's order.", "Spin–orbit coupling is left out, which can move the gradients at and beside Au. In our tests it moved some heavy elements' by next to nothing, and Bi's in Bi₂Se₃ by over half."], "caution": "Some of these results are doubtful; see the notes after them.", "structure": {"cell": {"a": 4.362, "b": 5.533, "c": 9.838}, "sites": [["La", "1a", 0, 0, 0], ["La", "1g", 0, 0.5, 0.5], ["Au", "1d", 0.5, 0, 0.5], ["Au", "2q", 0, 0, 0.3159], ["Au", "2r", 0, 0.5, 0.1663], ["Al", "1f", 0.5, 0.5, 0], ["Al", "4v", 0.5, 0.2531, 0.2572]], "relaxed_in": "r²SCAN", "starting_structure": "a guess, made by putting other elements into a known structure and scaling its cell"}, "values": {"sites": {"La1": {"Vzz_1e21_V_per_m2": 10.1, "asymmetry": 0.26, "isotope": "139La", "quadrupole_coupling_size_MHz": 50.3, "highest_NQR_line_MHz": 10.7}, "La2": {"Vzz_1e21_V_per_m2": 4.53, "asymmetry": 0.06, "isotope": "139La", "quadrupole_coupling_size_MHz": 22.6, "highest_NQR_line_MHz": 4.83}, "Au1": {"Vzz_1e21_V_per_m2": -7.43, "asymmetry": 0.18, "Vzz_axis": "along a", "isotope": "197Au", "quadrupole_coupling_size_MHz": 98.3, "highest_NQR_line_MHz": 49.4}, "Au2": {"Vzz_1e21_V_per_m2": -17.0, "asymmetry": 0.03, "Vzz_axis": "along a", "isotope": "197Au", "quadrupole_coupling_size_MHz": 225, "highest_NQR_line_MHz": 112}, "Au3": {"Vzz_1e21_V_per_m2": -14.9, "asymmetry": 0.04, "Vzz_axis": "along a", "isotope": "197Au", "quadrupole_coupling_size_MHz": 197, "highest_NQR_line_MHz": 98.3}, "Al1": {"Vzz_1e21_V_per_m2": 0.67, "asymmetry": 0.46, "isotope": "27Al", "quadrupole_coupling_size_MHz": 2.39, "highest_NQR_line_MHz": 0.69}, "Al2": {"Vzz_1e21_V_per_m2": 0.8, "asymmetry": 0.55, "isotope": "27Al", "quadrupole_coupling_size_MHz": 2.83, "highest_NQR_line_MHz": 0.807}}}, "ground_state": {"method": "r²SCAN", "program": "dft", "energy_above_hull_meV_per_atom": 57, "magnetic_order": "none"}, "notes_on_the_results": {"notes": ["At Au1, a coarser mesh of k-points changes the gradient by 6%.", "By Löwdin's projections in the DFT code, Au1's d orbitals hold 9.62 electrons, and dxy + dx²−y² − (dxz + dyz)/2 − dz² is −0.05, with z along the axis of Vzz; Au2's d orbitals hold 9.59 electrons, and dxy + dx²−y² − (dxz + dyz)/2 − dz² is +0.05, with z along the axis of Vzz; Au3's d orbitals hold 9.57 electrons, and dxy + dx²−y² − (dxz + dyz)/2 − dz² is +0.05, with z along the axis of Vzz. These counts move charge from anions to cations, so they compare only between sites with like neighbours, and to about 0.03 electron. A positive imbalance makes Vzz more positive, but uneven p orbitals, which aren't counted, often outweigh it.", "The gradient at Au1, Au2 and Au3 is less sure than the known error says. Those of linear gold(I) were 11 to 38% too small, and those of square-planar gold(III) up to 1.9 mm/s off, most of all where the measured one is near zero.", "At La1, La2, Al1 and Al2, a coarser mesh of k-points may change the gradient by up to a quarter, or by 0.04 × 10²¹ V/m² where it is small."]}, "run_times": {"this_property": ["r²SCAN single point with electric field gradients (12 atoms, 792 k-points): 1.7 min on 4 vCPUs (Intel Xeon).", "r²SCAN single point with electric field gradients on a coarser k-mesh as a check (12 atoms, 360 k-points): 24 s on 4 vCPUs (Intel Xeon).", "r²SCAN single point (12 atoms, 360 k-points): 36 s on 4 vCPUs (AMD EPYC).", "Together these used 11 vCPU-minutes."]}}